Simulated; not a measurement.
{"formula": "Zr2NiGa3", "space_group": "Cm", "property": "optical response and colour of a metal", "method": {"name": "r²SCAN", "program": "dft", "known_error": "In our tests on 21 metals, its reflectance near 633 nm missed the measured one by 4 percentage points in the median, but by 19 to 28 in copper, TiN and AuAl₂, and in an earlier test by 38 in VN."}, "notes": ["The spectrum is that of independent particles, without local fields or spin–orbit coupling. The free electrons' damping isn't calculated, but taken as 0.1 eV. The transitions between bands are smeared by 0.1 eV, and their lifetimes, which would smooth peaks and dips, are left out.", "A reflectance is a flat surface's at normal incidence, and the colour is that of its mirror reflection in daylight. They and ε are means over polarisations. The film is free-standing and has that mean ε, and the sunlight is AM1.5G. The sphere is far smaller than the wavelength, and a value for a range is a mean over photon energy.", "The lowest plasmon is taken as the first energy at which ε₁ rises through zero with an ε₂ under 2, or under 5 if that zero is sharp. The strongest peak of energy loss can lie far higher. Over 8 eV ε₁ often grazes zero, so the plasmon can be many eV wide, and another zero could have counted. Its energy hasn't been tested against measurement."], "structure": {"cell": {"a": 9.796, "b": 4.132, "c": 6.56, "beta": 131.51}, "sites": [["Zr", "2a", 0, 0, 0], ["Zr", "2a", 0.0811, 0, 0.5786], ["Ni", "2a", 0.3699, 0, 0.5546], ["Ga", "2a", 0.3758, 0, 0.1747], ["Ga", "2a", 0.6835, 0, 0.9547], ["Ga", "2a", 0.7154, 0, 0.4199]], "relaxed_in": "r²SCAN", "starting_structure": "a calculated one from the Materials Project"}, "values": {"unscreened_plasma_energy_of_free_electrons_eV": 3.26, "least_unscreened_plasma_energy_over_polarisations_eV": 2.91, "polarisation_of_plasmon_and_onset": "in the direction in which the crystal conducts best", "lowest_plasmon_eV": 16.21, "interband_onset_eV": null, "reflectance_percent": {"450 nm": 48, "550 nm": 47, "633 nm": 47, "650 nm": 48}, "permittivity_at_633_nm": {"ε1": 5.3, "ε2": 17}, "interband_ε2": {"0.5 eV": 57, "0.75 eV": 39, "1 eV": 31, "1.25 eV": 22, "1.5 eV": 21, "2 eV": 17, "3 eV": 15, "5 eV": 12}, "colour_CIELAB": {"L*": 74, "a*": 0, "b*": -1, "C*": 1}, "sunlight_absorbed_by_an_opaque_piece_percent": 48, "daylight_through_a_10_nm_film_percent": 26, "width_of_hyperbolic_range_eV": 0.0, "absorption_of_a_small_sphere_in_water_um2_per_um3": {"400 to 700 nm": 12, "700 to 1350 nm": 5.7}, "mean_interband_ε2_from_800_to_2500_nm": 32}, "ground_state": {"method": "r²SCAN", "program": "dft", "energy_above_hull_meV_per_atom": 20, "magnetic_order": "none"}, "notes_on_the_results": {"notes": ["The free electrons' plasma energy is 3.26 eV (3.8 at 54° from a, 2.9 along b and 2.9 at 13° from c). The plasmon is given for light polarised in the direction in which the crystal conducts best. That polarisation's ε₁ first rises through zero at 0.95 eV, but with an ε₂ of 27 that is too damped to count as a plasmon. The lowest zero that is sharp, or has little loss, is the plasmon at 16.21 eV.", "For light polarised in the direction in which the crystal conducts best, the ε₂ of the transitions between bands is already over 1 at 0.3 eV, the lowest energy that is looked at, so no onset is given. A clear window, in which it stays under 1 just above the plasmon, is looked for only where the plasmon lies under 5 eV.", "At 633 nm, by axis, ε is 2.1 + 16i at 14° from c, 5.8 + 22i at 55° from a and 8.1 + 14i along b. Depending on the polarisation, the reflectance runs from 42 to 52%, a contrast of 10 points.", "The absorption of a small sphere of it in water has no strong, clear peak between 0.5 and 5 eV, but rises to 42 μm² per μm³ by 5 eV. The sphere's plasmon needs ε₁ near −3.5 and a small ε₂.", "From 0.67 eV to 1.79 eV, ε₁ is negative for one polarisation and positive for another, and that is the widest of several such stretches. But to count as hyperbolic it has to be larger in size than ε₂ in both, and no such range is 0.05 eV wide. Within that stretch it comes nearest at 1.12 eV, where ε is −6.3 + 32i at 14° from c and 6.7 + 22i at 27° from a."]}, "run_times": {"this_property": ["r²SCAN single point with independent-particle optics (6 atoms, 576 k-points, 144-point k-mesh for the optics, 87 bands, k·p interpolation between the k-points): 96 s on 4 vCPUs (AMD EPYC)."]}}